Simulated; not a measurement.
{"formula": "V8Ga2P", "space_group": "C2/m", "property": "orbital make-up of the electronic states", "method": {"name": "r²SCAN, with Löwdin's projections of the states", "program": "our DFT code", "known_error": "In our tests on 61 crystals, our DFT code and VASP agreed within 0.05 eV on a centre and 1 point on a share nine times in ten, but another choice of orbitals often changes a share by 10 to 60% of itself, and typically moves a centre by 0.1 eV, or by 0.3 for an early metal's d and 0.7 for a metal's p."}, "notes": ["Our DFT code projects the states on free atoms' orbitals, made orthogonal by Löwdin's method, and our own script averages over energy, so counts and shares are approximate.", "A shell's centre is the mean energy of the middle 80% of its filled states, over all its element's atoms, and its marks are the means around their 10% and 90% points. Its count includes its share of the bonds, so a formally empty shell has one too.", "Energies are from the Fermi level, and states are counted down to −17 eV. A shell may have gaps between its marks, so its centre is a mean and needn't be a level. Weight in a distant band can pull a mark far out, and the centre too.", "Densities of states are of both spins, and are converged to about 5%, except beside narrow peaks and in dips. Those at the Fermi level are averaged over about 0.1 eV, so beside a steep edge they take in its tail.", "The rest of the states lies in shells that aren't named, such as most elements' outer s, or in no orbital, as between the atoms. Most metals' empty p shells aren't projected on, so their neighbours' counts and shares take in part of that weight.", "The remaining notes are on the crystal's structure and ground state.", "r²SCAN can give a metal moments that are too large, or that the real one lacks, and can choose the wrong order."], "values": {"filled_shells": {"V 3d": {"electrons_per_atom": 4.0, "centre_eV": -1.55, "lower_mark_eV": -3.9, "upper_mark_eV": -0.4}, "Ga 4s": {"electrons_per_atom": 1.2, "centre_eV": -7.31, "lower_mark_eV": -8.4, "upper_mark_eV": -4.0}, "Ga 4p": {"electrons_per_atom": 2.7, "centre_eV": -2.94, "lower_mark_eV": -5.5, "upper_mark_eV": -0.9}, "P 3p": {"electrons_per_atom": 3.7, "centre_eV": -4.79, "lower_mark_eV": -6.5, "upper_mark_eV": -2.0}}, "states_at_the_fermi_level_per_eV_per_atom": 0.72, "mean_states_per_eV_per_atom_in_ranges_from_the_fermi_level": {"−1.5 to 0 eV": 1.2, "−0.3 to 0 eV": 0.82, "0 to 0.3 eV": 0.69, "0 to 1.5 eV": 0.78}, "shares_at_the_fermi_level_percent": {"V 3d": 91, "Ga 4p": 3, "P 3p": 1, "Ga 4s": 1, "the rest": 5}, "states_at_the_fermi_level_per_eV_per_atom_of_its_element": {"V 3d": 0.9, "Ga 4s": 0.022, "Ga 4p": 0.11, "P 3p": 0.051}}, "structure": {"cell": {"a": 14.315, "b": 4.328, "c": 4.717, "beta": 95.2}, "sites": [["V", "4i", 0.0853, 0, 0.5213], ["V", "4i", 0.1715, 0, 0.0925], ["V", "4i", 0.2674, 0, 0.6645], ["V", "4i", 0.4563, 0, 0.7489], ["Ga", "4i", 0.3514, 0, 0.2143], ["P", "2a", 0, 0, 0]], "relaxed_in": "r²SCAN", "starting_structure": "a calculated one from the Alexandria database"}, "ground_state": {"method": "r²SCAN", "program": "our DFT code", "energy_above_hull_meV_per_atom": 105, "magnetic_order": "antiferromagnetic"}, "notes_on_the_results": {"notes": ["Within 1.5 eV of the Fermi level the density of states, per eV and atom and averaged over about 0.1 eV, is highest (1.53) at −1.25 eV. It stays above half of that from −1.93 to −0.08 eV, which reaches beyond those 1.5 eV. Within 1.5 eV of the Fermi level it is lowest (0.60) at +0.30 eV."]}, "run_times": {"this_property": ["Our DFT code, r²SCAN single point with density of states (22 atoms, 9×9×9 k-mesh, 16×16×16 k-mesh for the density of states, spin-polarised): 8.0 min on 16 vCPUs (AMD EPYC)."]}}